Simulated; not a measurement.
{"formula": "NdZn11", "space_group": "I4_1/amd", "property": "electric field gradients and quadrupole couplings", "method": {"name": "r²SCAN", "program": "our DFT code", "known_error": "In our tests on 74 crystals, 83 quadrupole couplings of various elements lay typically 10% from the measured ones, and within 25% four times in five, though small ones can be far off."}, "notes": ["The gradients are for atoms at rest. Vzz is the tensor's principal value of largest size. A coupling is the size of eQVzz/h, for the isotope's tabulated quadrupole moment Q (Stone, IAEA, INDC(NDS)-0833, 2021). A site's number counts its element's sites in the structure's order.", "In our tests on five metals of lanthanides with 4f in the core, each relaxed in both codes, our DFT code's and VASP's gradients at atoms other than the lanthanide and Pt differed by up to a quarter, and small ones and their asymmetries by more.", "Any hyperfine field from the 4f moments of Nd is left out.", "The remaining notes are on the crystal's structure and ground state.", "Nd is calculated as trivalent, with its 4f electrons held in the core, so their moment and levels are left out. Its PAW file is pslibrary's, regenerated with an added f projector that was set by agreement with VASP."], "caution": "Some of these results are doubtful; see the notes after them.", "structure": {"origin_choice": 2, "cell": {"a": 10.49, "c": 6.749}, "sites": [["Nd", "4a", 0, 0.75, 0.125], ["Zn", "4b", 0, 0.25, 0.375], ["Zn", "8d", 0, 0, 0.5], ["Zn", "32i", 0.1223, 0.0441, 0.1787]], "relaxed_in": "r²SCAN", "starting_structure": "a measured one from the Crystallography Open Database"}, "values": {"sites": {"Nd": {"Vzz_1e21_V_per_m2": null}, "Zn1": {"Vzz_1e21_V_per_m2": -1.39, "asymmetry": 0.0, "Vzz_axis": "along c", "isotope": "67Zn", "quadrupole_coupling_size_MHz": 4.1, "highest_NQR_line_MHz": 1.23}, "Zn2": {"Vzz_1e21_V_per_m2": 3.03, "asymmetry": 0.62, "Vzz_axis": "towards a neighbouring Zn", "isotope": "67Zn", "quadrupole_coupling_size_MHz": 8.93, "highest_NQR_line_MHz": 2.52}, "Zn3": {"Vzz_1e21_V_per_m2": 1.96, "asymmetry": 0.99, "isotope": "67Zn", "quadrupole_coupling_size_MHz": 5.79, "highest_NQR_line_MHz": 1.53}}}, "ground_state": {"method": "r²SCAN", "program": "our DFT code", "energy_above_hull_meV_per_atom": 0, "magnetic_order_without_4f_moments": "none"}, "notes_on_the_results": {"notes": ["In 10²¹ V/m², Vzz comes out as −0.56 (asymmetry 0.00) at Nd. That isn't given as a value, since the 4f electrons are frozen as a round shell, which leaves out their own gradient.", "Where the asymmetry is near 1, Vzz's sign and axis say little.", "The remaining notes are on the crystal's structure and ground state.", "Learned potentials relaxed some other structures of this formula and put them higher, and DFT didn't calculate them, so one may still be lower."]}, "run_times": {"this_property": ["Our DFT code, r²SCAN single point with electric field gradients, 2 runs (24 atoms): 17 s (256 k-points) and 27 s (500 k-points) on 16 vCPUs (AMD EPYC)."]}}